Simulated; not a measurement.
{"formula": "NbTe2", "space_group": "P6_3/mmc", "property": "one free layer's structure and bands, and the energy to peel it off the crystal", "method": {"name": "r²SCAN+rVV10, with HSE06 for the gap that is marked so", "program": "dft", "known_error": "Layers with moments or a Hubbard U are all but untested against measurement, and in our tests of r²SCAN+rVV10 on others its exfoliation energies lay within the wide scatter of measurements for three crystals and 35% under the one measurement for a fourth, the gaps of 11 monolayers were on average a fifth narrower than tunnelling spectra give on a substrate (which itself narrows them), and the ionisation energies of three dichalcogenides were within 0.15 eV of the usual values on a substrate, so that with the narrow gaps their affinities came out 0.4 to 0.6 eV too large, while wide-gap BN's ionisation energy was 1.5 eV too small. Those tests were all without HSE06."}, "notes": ["Those differ slightly, which adds to the error of any difference between the runs, and can by itself fail a check.", "The layer's other figures leave out spin–orbit coupling.", "The free layer keeps the order of spins that it has within the crystal, though the crystal as a whole is antiferromagnetic, and no other was tried.", "The shortest contact between the crystal's layers is Te–Te.", "The layer was relaxed with about 14 Å of vacuum between its images, keeping its symmetry, and wasn't tested for distortions or unstable vibrations. Its cell is converged to about 0.3% by its stress, with any steps made between relaxations in fixed cells.", "The space group and the ground state are the bulk crystal's, as are the sizes of the errors in the later notes, though their warnings about the method hold for the layer too.", "The remaining notes are on the crystal's structure and ground state.", "r²SCAN+rVV10 can give a metal moments that are too large, or that the real one lacks, and can choose the wrong order."], "caution": "Some of these results are doubtful; see the notes after them.", "structure": {"free_layer": {"layer_group_in_its_standard_setting": "p-6m2", "cell": {"a": 3.702, "b": 3.702, "gamma": 120.0}, "columns": ["element", "x", "y", "height_Å", "moment_within_its_sphere_μB"], "atoms": [["Nb", 0.0, 0.0, 0.0, 0.69], ["Te", 0.6667, 0.3333, -1.829, -0.02], ["Te", 0.6667, 0.3333, 1.829, -0.02]], "relaxed_in": "r²SCAN+rVV10"}, "bulk_crystal": {"cell": {"a": 3.712, "c": 13.801}, "sites": [["Nb", "2b", 0, 0, 0.25], ["Te", "4f", "1/3", "2/3", 0.1185]], "relaxed_in": "r²SCAN+rVV10", "starting_structure": "a guess, made by putting other elements into a known structure and scaling its cell"}}, "values": {"exfoliation_energy_meV_per_Å2": 22.1, "exfoliation_energy_meV_per_atom": 88, "layer_band_gap_eV": 0.09, "layer_gap_is_direct": false, "layer_least_direct_gap_within_one_spin_eV": 0.69, "layer_valence_top_at": "K", "layer_conduction_bottom_at": "a point 0.8 of the way from Γ to M", "layer_band_gap_hse06_eV": 0.41, "layer_band_gap_with_spin_orbit_eV": 0.0, "layer_ionisation_energy_eV": 5.19, "layer_electron_affinity_eV": 5.1, "layer_magnetic_order": "ferromagnetic", "layer_net_moment_μB_per_formula_unit": 1.0, "layer_thickness_between_outermost_nuclei_Å": 3.66, "layer_strain_when_freed_percent": -0.3, "layer_spacing_in_the_crystal_Å": 6.9, "shortest_contact_between_layers_Å": 3.91}, "ground_state": {"method": "r²SCAN+rVV10", "program": "dft", "energy_above_hull_meV_per_atom": 0, "magnetic_order": "antiferromagnetic", "kind_of_order_is_decided_in_this_method": false}, "notes_on_the_results": {"notes": ["The edges of the layer's gap belong to opposite spins.", "Where the edges lie is less sure than the gap, since other valleys may come close.", "In HSE06, by the DFT code, at the same positions and without spin–orbit coupling, the layer's gap is 0.41 eV. The crystal's gap in HSE06 is zero.", "In the DFT code's r²SCAN+rVV10, the layer's gap is none, or under 0.05 eV, with spin–orbit coupling and 0.09 eV without. The run with the coupling was started with the spins along the layer's normal. The coupling may have inverted the bands, which wasn't tested.", "r²SCAN can give a metal moments that the real one lacks, so the layer's may be false, and so may the gap that it has with them.", "The remaining notes are on the crystal's structure and ground state.", "The magnetic order is undecided, since the lowest states are too close to rank with confidence."]}, "run_times": {"this_property": ["r²SCAN+rVV10 single point, 5 runs (6 atoms, 1,125 k-points, spin-polarised): 13 to 90 s each on 16 vCPUs (AMD EPYC), summing to 3.3 min.", "r²SCAN+rVV10 single point, 2 runs (3 atoms, 225 k-points, spin-polarised, cell with vacuum): 17 to 19 s each on 4 vCPUs (AMD EPYC).", "r²SCAN+rVV10 relaxation in a fixed cell, 3 runs (3 atoms, 225 k-points, spin-polarised, cell with vacuum, 4 steps): 19 to 24 s each on 4 vCPUs (AMD EPYC), summing to 62 s.", "r²SCAN+rVV10 single point with band energies, 2 runs (3 atoms, 225 k-points, bands at 110 k-points, spin-polarised, cell with vacuum): 12 to 16 s each on 16 vCPUs (AMD EPYC).", "r²SCAN+rVV10 single point with band energies, 5 runs (3 atoms, spin-polarised, cell with vacuum): from 14 s (225 k-points, bands at 12 k-points) to 31 s (225 k-points, bands at 47 k-points) on 4 vCPUs (AMD EPYC), summing to 1.9 min.", "HSE06 single point with band energies (3 atoms, 72 k-points, bands at 2 k-points, spin-polarised, cell with vacuum): 30 s on 16 vCPUs (AMD EPYC).", "PBEsol+U single point, 5 runs (spin-polarised): from 5 s (3 atoms, 16 k-points, cell with vacuum) to 12 s (6 atoms, 32 k-points) on 4 vCPUs (AMD EPYC), summing to 46 s.", "HSE06 single point (3 atoms, 72 k-points, spin-polarised, cell with vacuum): 40 s on 16 vCPUs (AMD EPYC).", "HSE06 single point with band energies, with its SCF unconverged, 2 runs (6 atoms, 128 k-points, bands at 4 k-points, spin-polarised): 35 to 70 s each on 16 vCPUs (AMD EPYC).", "PBEsol+U search for the lowest filling of the orbitals (6 atoms, 32 k-points, spin-polarised, light settings): 10 s on 4 vCPUs (AMD EPYC).", "HSE06 single point with band energies (6 atoms, 128 k-points, bands at 4 k-points, spin-polarised): 2.3 min on 16 vCPUs (AMD EPYC).", "r²SCAN+rVV10+SOC single point with band energies (3 atoms, 162 k-points, bands at 16 k-points, cell with vacuum): 2.0 min on 4 vCPUs (AMD EPYC).", "Together these used 2.8 vCPU-hours."]}}